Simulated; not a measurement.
{"formula": "K3Bi2ScTe6", "space_group": "C2/m", "property": "Bader charges", "method": {"name": "r²SCAN+rVV10, with Bader's analysis of the density", "program": "our DFT code", "known_error": "In our tests on over 100 crystals, our DFT code's and VASP's mean charges of an element differed by 0.01 e in the median, and by about 0.3 e at most, in perchlorates, where our DFT code's match a calculation with all the electrons."}, "notes": ["A Bader charge is not an oxidation state: in a salt it's usually smaller, and in an alloy it also counts how the atoms share the space.", "Our own script averages the atoms' charges, and gives any maximum of the density on a bond between two like atoms of a non-metal or metalloid to those atoms.", "The values leave out spin–orbit coupling.", "The remaining notes are on the crystal's structure and ground state.", "Without spin–orbit coupling, the gap in r²SCAN+rVV10 of a compound of Pb, Bi or Po can be far wider than the real one, as it is in PbTe and Bi₂Te₃.", "With spin–orbit coupling a gap in r²SCAN+rVV10 is usually too narrow, so it needn't be nearer the real one than the gap without."], "structure": {"cell": {"a": 7.733, "b": 13.391, "c": 8.5, "beta": 107.66}, "sites": [["K", "2a", 0, 0, 0], ["K", "4g", 0, 0.3263, 0], ["Bi", "4h", 0, 0.1656, 0.5], ["Sc", "2d", 0, 0.5, 0.5], ["Te", "4i", 0.2536, 0, 0.7108], ["Te", "8j", 0.2276, 0.3414, 0.7079]], "relaxed_in": "r²SCAN+rVV10", "starting_structure": "a calculated one from the Alexandria database"}, "values": {"mean_charges_e": {"K": 0.79, "Bi": 0.9, "Sc": 1.73, "Te": -0.98}, "mean_basin_volumes_Å3": {"K": 22.6, "Bi": 26.4, "Sc": 12.2, "Te": 47.8}}, "ground_state": {"method": "r²SCAN+rVV10", "program": "our DFT code", "energy_above_hull_meV_per_atom": 3, "magnetic_order": "none"}, "run_times": {"this_property": ["Our DFT code, r²SCAN+rVV10 single point with Bader charges (12 atoms, 100 k-points): 30 s on 16 vCPUs (Intel Xeon)."]}}